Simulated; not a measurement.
{"material": "R-3m Bi(0001) on Fm-3m HoS(100)", "family": "joints between two conductors", "design": {"substrate": "HoS", "film": "Bi", "fit": 1}, "method": "One abrupt interface between two stoichiometric slabs in vacuum, at 0 K, with the film strained to the substrate. Indices are on the axes of each space group's standard setting. Each crystal was relaxed beforehand in r²SCAN+rVV10 in VASP. The learned potential PET-MAD ranked its faces and endings, and with D3 chose the arrangement, and but for magnetic metals and some other magnets set the film's thinning and inner displacements and each slab's far face, which DFT holds as they are. r²SCAN+rVV10 in our DFT code (PAW, 480 eV, dipole correction) relaxed up to 6 Å on each side of the interface, and the same atoms of each slab alone, for up to three pairs of endings. The values are those of the pair with the highest work of separation less the cost of its two cuts, which is the potential's less what the bare slabs gain in DFT.", "check_against_measurements": {"summary": "The works were compared with published values for 30 pairs. The 6 pairs of solid elements, whose values rest on estimated surface energies, were 0.27 J/m² off (root mean square), but the 24 of a metal on a carbide, nitride or boride, mostly measured as liquid drops and then raised by 28% (the median by which the solid metals' calculated surface energies exceed their liquids' measured surface tensions), were 1.3 J/m² too high on average, and their differences hardly beat predicting none (1.15 against 1.26 J/m²). The work functions of 41 faces, nearly all of elements, were 0.31 eV off, and 0.11 eV too low on average. Works between other compounds, and the distance, are unchecked. About a fifth of the library was added after this comparison: most of its magnets, ordered alloys and semimetals, every crystal of over 24 atoms, and those with Pr, Nd or a noble gas.", "properties": {"work of separation": {"bar": "missed, with an error in a change of 1.18 J/m², against a bar of 0.45 and 1.44 for predicting no change", "least_change_taken_as_resolved": "1.45 J/m²"}, "contact potential": {"bar": "missed, with an error in a change of 0.41 eV, against a bar of 0.30 and 0.82 for predicting no change", "least_change_taken_as_resolved": "0.45 eV"}}}, "known_limit": "Where our DFT code holds a lanthanide's 4f shell in the core, it uses pslibrary's PAW files with an added f projector. That projector was set by agreement with VASP, so a repeat in VASP isn't wholly independent.", "warnings": ["The 4f electrons of Ho are held in the core, as for a trivalent atom, by pslibrary's PAW files with an added f projector that was set by agreement with VASP.", "Nothing tests how far the two crystals would react in time, or whether this interface could be grown. Other faces, endings or oxygen contents can give very different values."], "caution": "Some of these results are doubtful; see the notes after them.", "substrate": {"formula": "HoS", "space_group": "Fm-3m", "lattice_lengths_A": [5.457, 5.457, 5.457], "face": "(100)", "cells_in_the_ending": 1, "outer_planes_before_relaxing": "HoS, HoS at 2.7 Å", "on_the_relaxed_bare_face": "each element's outermost atom lies at a depth of 0.0 Å for S and 0.4 Å for Ho", "bare_work_function_eV": 2.38}, "film": {"formula": "Bi", "space_group": "R-3m", "lattice_lengths_A": [4.524, 4.524, 12.052], "face": "(0001)", "cells_in_the_ending": 1, "outer_planes_before_relaxing": "Bi, Bi at 1.6 Å", "note": "The lattice lengths are the unstrained crystal's, and the bare levels the strained film's.", "bare_work_function_eV": 4.17}, "fit": "5 cells of Bi(0001) on 6 of HoS(100), with [10-10] along [011], in 89.3 Å² and 90 atoms; the film is strained by +2.4% and −1.5% in the plane and −0.3% along its normal", "values": {"work_of_separation_J_per_m2": 0.8, "shortest_distance_across_A": 3.22, "contact_potential_eV": 1.79}, "standard_errors": {}, "definitions": {"work_of_separation_J_per_m2": "The energy to part the interface into two relaxed slabs, with the film still strained.", "shortest_distance_across_A": "The shortest distance between an atom of the substrate and one of the film.", "contact_potential_eV": "The film's work function less the substrate's, on the bare faces that join."}, "search": ["the learned potential PET-MAD, with D3's dispersion, relaxed 32 placings, and has a work of separation of 0.78 J/m² for this one", "HoS ends, before relaxing and in one cell of its face, in HoS, HoS at 2.7 Å", "Bi ends, before relaxing and in one cell of its face, in Bi, Bi at 1.6 Å", "the potential has no spin, and was given Y in place of Ho"], "other_endings": [], "bonding": "shortest distance across 3.22 Å (Bi–Ho, the film's atom first); contacts within 1.17 times their covalent radii and 0.7 Å of both atoms' shortest: Bi–Ho 6.7 per nm² at 3.22–3.74 Å", "structure": {"cell_A": [[-7.718, 0.0, 0.0], [-3.859, -11.576, 0.0], [0.0, 0.0, 38.4]], "symbols": "Ho S Ho S Ho S Ho S Ho S Ho S Ho S Ho S Ho S Ho S Ho S Ho S Ho S Ho S Ho S Ho S Ho S Ho S Ho S Ho S Ho S Ho S Ho S Ho S Ho S Ho S Ho S Ho S Ho S Ho S Bi Bi Bi Bi Bi Bi Bi Bi Bi Bi Bi Bi Bi Bi Bi Bi Bi Bi Bi Bi Bi Bi Bi Bi Bi Bi Bi Bi Bi Bi", "substrate_atoms": 60, "positions_from_the_learned_potential_A": [[-7.72, -7.72, 7.55], [-5.79, -5.79, 7.23], [-5.79, -5.79, 10.11], [-7.72, -7.72, 10.18], [-7.72, -7.72, 12.9], [-5.79, -5.79, 12.9], [-5.79, -5.79, 15.66], [-7.72, -7.72, 15.68], [-7.72, -7.71, 18.4], [-5.78, -5.79, 18.43], [-7.72, -3.86, 7.55], [-5.79, -1.93, 7.23], [-5.79, -1.93, 10.11], [-7.72, -3.86, 10.18], [-7.72, -3.86, 12.9], [-5.79, -1.93, 12.9], [-5.79, -1.93, 15.65], [-7.72, -3.86, 15.71], [-7.72, -3.84, 18.47], [-5.76, -1.93, 18.41], [-3.86, -7.72, 7.55], [-1.93, -5.79, 7.23], [-9.65, -5.79, 10.11], [-3.86, -7.72, 10.18], [-3.86, -7.72, 12.9], [-1.93, -5.79, 12.9], [-1.93, -5.79, 15.65], [-3.86, -7.72, 15.69], [-3.86, -7.74, 18.42], [-1.93, -5.79, 18.42], [-3.86, -3.86, 7.55], [-1.93, -1.93, 7.23], [-1.93, -1.93, 10.11], [-3.86, -3.86, 10.18], [-3.86, -3.86, 12.9], [-1.93, -1.93, 12.9], [-1.93, -1.93, 15.64], [-3.86, -3.86, 15.66], [-3.86, -3.87, 18.37], [-1.96, -1.93, 18.4], [-7.72, -11.57, 7.55], [-5.79, -9.64, 7.23], [-5.79, -9.65, 10.11], [-7.72, -11.58, 10.18], [-3.86, 0.0, 12.9], [-5.79, -9.65, 12.9], [-5.79, -9.65, 15.65], [-7.72, -11.57, 15.65], [-7.71, -11.58, 18.36], [-5.8, -9.65, 18.42], [-3.86, -11.57, 7.55], [-9.65, -9.64, 7.23], [-9.65, -9.65, 10.11], [-3.86, -11.58, 10.18], [0.0, 0.0, 12.9], [-9.65, -9.65, 12.9], [-9.65, -9.65, 15.65], [-7.72, -0.0, 15.72], [-7.72, -0.02, 18.49], [-9.63, -9.66, 18.42], [-5.37, -11.28, 31.17], [-2.76, -2.02, 29.57], [-7.85, -2.03, 27.04], [-5.25, -11.29, 25.46], [-6.43, -4.34, 23.04], [-7.77, -2.04, 21.44], [-5.37, -2.02, 31.17], [-6.62, -4.33, 29.57], [-3.99, -4.35, 27.04], [-5.27, -2.03, 25.44], [-2.57, -6.68, 23.11], [-3.79, -4.32, 21.56], [-5.37, -6.65, 31.17], [-6.62, -8.96, 29.57], [-3.99, -8.98, 27.04], [-5.26, -6.65, 25.45], [-10.28, -11.31, 23.02], [-3.87, -8.93, 21.51], [-1.51, -4.34, 31.17], [-2.76, -6.65, 29.57], [-7.85, -6.66, 27.04], [-9.11, -4.35, 25.46], [-6.43, -8.98, 23.13], [-7.71, -6.72, 21.53], [-9.23, -8.97, 31.17], [-10.48, -11.28, 29.57], [-7.85, -11.29, 27.04], [-9.12, -8.99, 25.45], [-2.57, -2.04, 23.15], [-7.63, -11.32, 21.56]], "relaxed_positions_A": [[-7.72, -7.72, 7.55], [-5.79, -5.79, 7.23], [-5.79, -5.79, 10.11], [-7.72, -7.72, 10.18], [-7.72, -7.72, 12.9], [-5.79, -5.79, 12.9], [-5.79, -5.79, 15.64], [-7.72, -7.72, 15.63], [-7.72, -7.7, 18.31], [-5.79, -5.78, 18.4], [-7.72, -3.86, 7.55], [-5.79, -1.93, 7.23], [-5.79, -1.93, 10.11], [-7.72, -3.86, 10.18], [-7.72, -3.86, 12.9], [-5.79, -1.93, 12.9], [-5.79, -1.93, 15.63], [-7.72, -3.86, 15.64], [-7.73, -3.83, 18.32], [-5.77, -1.93, 18.38], [-3.86, -7.72, 7.55], [-1.93, -5.79, 7.23], [-9.65, -5.79, 10.11], [-3.86, -7.72, 10.18], [-3.86, -7.72, 12.9], [-1.93, -5.79, 12.9], [-1.93, -5.79, 15.64], [-3.86, -7.72, 15.63], [-3.87, -7.74, 18.32], [-1.94, -5.79, 18.4], [-3.86, -3.86, 7.55], [-1.93, -1.93, 7.23], [-1.93, -1.93, 10.11], [-3.86, -3.86, 10.18], [-3.86, -3.86, 12.9], [-1.93, -1.93, 12.9], [-1.94, -1.93, 15.63], [-3.86, -3.86, 15.61], [-3.86, -3.87, 18.29], [-1.96, -1.93, 18.37], [-7.72, -11.57, 7.55], [-5.79, -9.64, 7.23], [-5.79, -9.65, 10.11], [-7.72, -11.58, 10.18], [-3.86, 0.0, 12.9], [-5.79, -9.65, 12.9], [-5.79, -9.64, 15.64], [-7.72, -11.57, 15.6], [-7.72, -11.57, 18.28], [-5.8, -9.65, 18.39], [-3.86, -11.57, 7.55], [-9.65, -9.64, 7.23], [-9.65, -9.65, 10.11], [-3.86, -11.58, 10.18], [0.0, 0.0, 12.9], [-9.65, -9.65, 12.9], [-9.65, -9.64, 15.64], [-7.72, 0.0, 15.64], [-7.73, -0.02, 18.3], [-9.64, -9.65, 18.39], [-5.36, -11.28, 31.13], [-2.76, -2.02, 29.54], [-7.85, -2.04, 27.0], [-5.21, -11.29, 25.43], [-6.42, -4.41, 22.98], [-7.72, -2.09, 21.41], [-5.36, -2.02, 31.13], [-6.62, -4.33, 29.54], [-3.99, -4.35, 27.0], [-5.24, -2.02, 25.4], [-2.54, -6.65, 23.07], [-3.76, -4.31, 21.5], [-5.36, -6.65, 31.13], [-6.62, -8.96, 29.54], [-3.99, -8.98, 27.0], [-5.23, -6.65, 25.41], [-10.29, -11.31, 22.91], [-3.83, -8.86, 21.46], [-1.5, -4.34, 31.13], [-2.76, -6.65, 29.54], [-7.85, -6.67, 27.0], [-9.08, -4.34, 25.43], [-6.41, -9.03, 23.08], [-7.67, -6.78, 21.48], [-9.22, -8.97, 31.13], [-10.48, -11.28, 29.54], [-7.85, -11.3, 27.0], [-9.09, -8.98, 25.41], [-2.55, -2.05, 23.09], [-7.6, -11.33, 21.49]], "largest_force_eV_per_A": 0.025}, "notes_on_the_results": {"warnings": ["Bi has few states at its Fermi level, which its faces, strain or doping can therefore move, and it's calculated without spin–orbit coupling."]}, "run_times": ["structure search with the learned potential PET-MAD and D3 (90 atoms): 123 s on 16 vCPUs (AMD EPYC).", "r²SCAN+rVV10 relaxation of a slab in our DFT code, 3 runs (30 to 90 atoms): 30 to 195 s each on 16 vCPUs (AMD EPYC, Intel Xeon).", "r²SCAN+rVV10 single point of a slab in our DFT code (90 atoms): 270 s on 60 vCPUs (AMD EPYC).", "r²SCAN+rVV10 single point of a slab in our DFT code, 2 runs (30 to 60 atoms): 58 to 142 s each on 16 vCPUs (AMD EPYC)."]}